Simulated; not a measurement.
{"title": "H₂O breaking the last Si–Ge back bond of (*Ge)SiH₂Cl, on Ge(111), with one H on each top Ge atom", "sort": "cleavage of the last back bond", "process": "chemical etching, by neutral molecules or atoms in a vacuum, with no ions, light or solvent", "equation": "(*Ge)SiH₂Cl + H₂O(g) → *GeH + SiH₂Cl(OH)(g)", "notation": "A star marks an atom that is bound to the rest of the solid, a dot a dangling bond, and (g) one molecule or atom in the gas.", "surface": "Ge(111), with one H on each top Ge atom. In place of one H, a further Si atom with H, H and Cl was bound to the surface.", "molecules": ["H₂O, water"], "series": [{"series": "A molecule breaks one of a surface atom's bonds (the proton's relay: none; the surface: Ge(111), with one H on each top Ge atom; the site: 1; the bond: to *Ge (a back bond); the atom's end groups: H₂Cl; the atom's bonds to the solid: 1; the added atom: Si)", "what_changes": "the etchant", "here": "H₂O"}, {"series": "A molecule breaks one of a surface atom's bonds (the etchant: H₂O; the proton's relay: none; the surface: Ge(111), with one H on each top Ge atom; the site: 1; the bond: to *Ge (a back bond); the atom's bonds to the solid: 1; the added atom: Si)", "what_changes": "the atom's end groups", "here": "H₂Cl"}], "method": {"slab": "The slab was cut from the bulk crystal, with 3 bilayers and an H-capped back. The lowest bilayer and its H are held. For this record DFT relaxed all but the 27 held atoms of the slab's 75 (Ge₅₄SiH₁₉Cl), in a periodic cell of 12.00 by 12.00 Å at 120° (1.25 nm²) that is 27.5 Å high. The cell's sides and the held atoms' places were set beforehand, with our DFT code, another plane-wave PAW code.", "dft": "Plane-wave PAW DFT in VASP 6.6.1, with a cutoff of 500 eV, a 2×2 mesh of k-points shifted from Γ by 0.5 and 0.5 of a step, Gaussian smearing of 0.01 eV and a dipole correction. Each gas is one molecule in a box, at the same cutoff. The PAW datasets are VASP's Cl_h, Ge_GW, Ge_d, H_GW, O_GW_new and Si, whose projectors are applied in real space on slabs. Of an element's two, the one with the d shell as valence is for its atoms in the bonds that the search named, those that leave, those bound to N, O or F before the step, and a gas's. Structures were converged on r²SCAN+rVV10's own forces, to 0.045 eV/Å unless a doubt says otherwise, by our optimiser, in which a learned potential only chooses the next point. Each energy is then a single point from a fresh start, with its total moment held at a whole number. Where a closed shell on a slab had orbitals that polarise easily, or a narrow gap, a start with opposed moments was tried too, and a triplet if that won, if the gap was narrow or, in r²SCAN+rVV10, if one atom had filled and empty levels close together. A molecule with a small gap was tried at other total moments. Other methods began from r²SCAN+rVV10's moments, and on a slab kept an open shell's total. The lowest state is given, and that search can miss a lower one. The values in HSE06-D3(BJ), rev-vdW-DF2 and RPBE are such single points on r²SCAN+rVV10's structures, and not those methods' own minima or saddles. RPBE has no dispersion term, so can put a state that dispersion binds, as it does a large adsorbed molecule, far too high. Short launches in RPBE start each run, seed its spins, and print the charges of r²SCAN+rVV10's orbitals, which they then hold still. Their energies and forces, of which VASP can warn, aren't used. HSE06's exact exchange is on VASP's coarser grid (PRECFOCK = Fast), which by an estimate puts about 1% of such cases off by 0.02 to 0.05 eV, or over 10% of a small value.", "search": "Paths were searched with the potential PET-MAD (PET-MAD-S 1.6, learned from r²SCAN without spin), with D3(BJ) added. From 1 choice of reacting atoms it relaxed 112 poses with the bonds half made, tried to climb from 21 of them to saddles, and drove the bonds from 10 other starts, and found 23 paths, repeats included. 6 of the lowest paths were then tried in DFT. The record gives one that runs downhill from the gas if there is one, and otherwise the lowest, preferring those without side reactions. Each saddle has a negative curvature in DFT, and was followed down on both sides. A lower path, or another reaction altogether, may exist. Any barrier between the gas and the path's start wasn't searched for in DFT. Beside those counts, a second search from 40 new starts, with another learned potential, offered DFT two further paths. The lowest product was also sought by a second search, from new starts.", "clusters": "A value “on a cluster” is the slab's in HSE06-D3(BJ), plus the named method's less HSE06-D3(BJ)'s on H13ClGe4OSi, which is cut from each structure around the reacting atoms, with H on its 9 cut bonds. A gas is its own cluster. Those runs are PySCF's, all-electron and scalar-relativistic (X2C), with density fitting and no counterpoise correction. The functionals are in x2c-TZVPPall with added diffuse functions, and the VV10 and rVV10 terms are evaluated on densities that were converged without them. CCSD(T) is on restricted Hartree–Fock orbitals in x2c-TZVPPall, with a frozen core, and without the empty natural orbitals that MP2 and HSE06 hardly fill. MP2 adds those orbitals and the step to x2c-QZVPPall with diffuse functions, without extrapolating. Whatever the cluster leaves out, such as most of a molecule's binding by dispersion, stays the hybrid's. As a test of the cut, the change from r²SCAN+rVV10 to HSE06-D3(BJ) in the barrier differs by 0.03 eV between cluster and slab, or 2% of that value. In six steps of deposition, ωB97M-V's values on a cluster lay a mean 0.07 eV (6%) from its values on the whole slab in our DFT code, mostly binding more, and 0.19 eV (25%) for one adsorption.", "zero_point_terms": "They are harmonic, from the vibrations of 11 atoms at and around the reacting bonds, with all the others held. DFT's are from central differences of 0.03 Å, which soften the turning of an X–H, so that a free H₂'s or HF's reads up to about 200i cm⁻¹. "}, "known_errors": ["Where 17 saddles from the same search were set against experiments, mostly for small molecules on silicon and metals, r²SCAN+rVV10's energy from the gas was off by 0.38 eV on average (70% of their mean size), and too low in 16. Against seven measured activation energies of eliminations from silanes, halodisilanes and germanes in the gas, r²SCAN+rVV10 with zero-point terms was off by 0.18 eV on average (8%), and missed our mark on the changes between like reactions (0.28 eV off, or about 100% of their mean size). On those molecules ωB97M-V (7%) and CCSD(T) (5%) met our marks. The highest step of one atom's removal didn't predict the measured activation energies of eight whole etches of Si and SiO₂, and missed our mark. Three of those, all by halogens or their atoms, had a stage for which no path to a stable product was found, and the other five were off by 0.8 eV on average (about 80%). These checks, and any counts of repeated searches, are from calculations in our DFT code, another code. The quickest 26 of 28 steps that were searched afresh in both codes had the same sort of outcome, though in one a search found only a part of the path. Their r²SCAN+rVV10 barriers and other energies differed by a mean 0.018 eV (under 2%), and by at most 0.05 eV but for two reaction energies (0.13 and 0.28 eV), whose searches probably found different products. The other 2 weren't compared.", "In a random 44 steps with a whole barrier, a harder search from another seed moved that by a mean 0.04 eV (3%), and lowered no highest saddle by over 0.05 eV, but in two it found only a barrier 0.3 or 0.5 eV (5 or 48%) higher. Of eight with a partial or stray path, it lowered one by 1.05 eV (75% of those barriers' mean). Of 11 with no barrier, it gave a saddle in one. ", "Energies are electronic ones, extrapolated to no smearing, with no zero-point, thermal or entropy terms and no spin–orbit coupling. They hold for this slab and coverage, and the slab's size wasn't varied for this case."], "reacting_bonds": {"mechanism_searched": "The reacting Si atom gains OH, and the Ge atom from which it parts gains H.", "site_and_mechanism": "directly", "bonds_to_form": ["Si72–O76", "Ge46–H77"], "bonds_to_break": ["O76–H77", "Si72–Ge46"]}, "outcome": "One saddle was found on the path.", "values": [{"quantity": "barrier", "definition": "The energy of the saddle less that of the path's start.", "eV": {"r²SCAN+rVV10": 1.13, "CCSD(T) on a cluster": 1.33, "HSE06-D3(BJ)": 1.24, "rev-vdW-DF2": 1.05, "RPBE": 1.17, "ωB97M-V on a cluster": 1.26}, "agreement": "The slab's 3 methods with dispersion span 0.19 eV, or 17% of r²SCAN+rVV10's value.", "zero_point_term_to_add_eV": {"r²SCAN+rVV10": 0.01}}, {"quantity": "saddle's energy from the gas", "definition": "The energy of the saddle less that of the reactants apart. It's negative where the saddle lies below the gas's level.", "eV": {"r²SCAN+rVV10": 0.94, "CCSD(T) on a cluster": 1.18, "HSE06-D3(BJ)": 1.06, "rev-vdW-DF2": 0.88, "RPBE": 1.2, "ωB97M-V on a cluster": 1.08}, "agreement": "The slab's 3 methods with dispersion agree on the sign, and span 0.18 eV, or 19% of r²SCAN+rVV10's value. RPBE, without dispersion, has the same sign as r²SCAN+rVV10.", "zero_point_term_to_add_eV": {"r²SCAN+rVV10": 0.06}}, {"quantity": "reverse barrier", "definition": "The energy of the saddle less that of the path's end.", "eV": {"r²SCAN+rVV10": 1.72, "CCSD(T) on a cluster": 1.93, "HSE06-D3(BJ)": 1.67, "rev-vdW-DF2": 1.53, "RPBE": 1.68, "ωB97M-V on a cluster": 1.87}, "agreement": "The slab's 3 methods with dispersion span 0.19 eV, or 11% of r²SCAN+rVV10's value.", "zero_point_term_to_add_eV": {"r²SCAN+rVV10": 0.05}}, {"quantity": "largest rise", "definition": "Each method's own largest rise from one state to a later one, between the reactants and the products, among the states that it calculated. In r²SCAN+rVV10 it's from the path's start to the saddle.", "eV": {"r²SCAN+rVV10": 1.13, "CCSD(T) on a cluster": 1.33, "HSE06-D3(BJ)": 1.24, "rev-vdW-DF2": 1.05, "RPBE": 1.2, "ωB97M-V on a cluster": 1.26}, "agreement": "The slab's 3 methods with dispersion span 0.19 eV, or 17% of r²SCAN+rVV10's value.", "zero_point_term_to_add_eV": {"r²SCAN+rVV10": 0.01}}, {"quantity": "adsorption energy", "definition": "The energy of the path's start less that of the reactants apart. It's negative where the gas binds, before it reacts. Only places near the reacting sites were searched.", "eV": {"r²SCAN+rVV10": -0.19, "CCSD(T) on a cluster": -0.16, "HSE06-D3(BJ)": -0.18, "rev-vdW-DF2": -0.18, "RPBE": 0.03, "ωB97M-V on a cluster": -0.17}, "agreement": "The slab's 3 methods with dispersion agree on the sign, and span 0.01 eV, or 5% of r²SCAN+rVV10's value.", "zero_point_term_to_add_eV": {"r²SCAN+rVV10": 0.05}}, {"quantity": "reaction energy", "definition": "The energy of the products apart less that of the reactants apart. It's negative where the step releases energy. The surface after was relaxed from this path's end, and may not be in its lowest form.", "eV": {"r²SCAN+rVV10": -0.55, "CCSD(T) on a cluster": -0.46, "HSE06-D3(BJ)": -0.28, "rev-vdW-DF2": -0.43, "RPBE": -0.71, "ωB97M-V on a cluster": -0.49}, "agreement": "The slab's 3 methods with dispersion agree on the sign, and span 0.27 eV, or 49% of r²SCAN+rVV10's value. RPBE, without dispersion, has the same sign as r²SCAN+rVV10.", "zero_point_term_to_add_eV": {"r²SCAN+rVV10": -0.01}}, {"quantity": "reaction energy before anything leaves", "definition": "The energy of the path's end less that of the reactants apart.", "eV": {"r²SCAN+rVV10": -0.78, "CCSD(T) on a cluster": -0.75, "HSE06-D3(BJ)": -0.61, "rev-vdW-DF2": -0.65, "RPBE": -0.48, "ωB97M-V on a cluster": -0.79}, "agreement": "The slab's 3 methods with dispersion agree on the sign, and span 0.17 eV, or 22% of r²SCAN+rVV10's value. RPBE, without dispersion, has the same sign as r²SCAN+rVV10.", "zero_point_term_to_add_eV": {"r²SCAN+rVV10": 0.01}}, {"quantity": "desorption energy of what leaves", "definition": "The energy of the products apart less that of the path's end. It includes the surface's relaxation afterwards, and no barrier to it was searched for.", "eV": {"r²SCAN+rVV10": 0.23, "CCSD(T) on a cluster": 0.29, "HSE06-D3(BJ)": 0.33, "rev-vdW-DF2": 0.22, "RPBE": -0.23, "ωB97M-V on a cluster": 0.3}, "agreement": "The slab's 3 methods with dispersion agree on the sign, and span 0.11 eV, or 48% of r²SCAN+rVV10's value. RPBE, without dispersion, has the opposite sign to r²SCAN+rVV10.", "zero_point_term_to_add_eV": {"r²SCAN+rVV10": -0.02}}], "rate_constants": {"about": "log₁₀ of rates in s⁻¹ over one saddle at one site, by harmonic transition-state theory. Each takes its method's energies, and r²SCAN+rVV10's quantum vibrations of the atoms that the zero-point terms cover, with those under 50 cm⁻¹ raised to that. The spread is that of the methods with dispersion. It isn't the whole error, since tunnelling, other paths, anharmonic motion and the other atoms' entropy are left out. None is given where a barrier is too low for the theory, or from a molecule that the method binds by under 3kT. They haven't been checked against measurements, and aren't rates of growth or etching.", "tables": [{"of": "From the gas over the saddle. It's for a free site and an ideal gas at 1 Torr, and holds while adsorbed molecules mostly desorb again. None is given where they would mostly fill the site.", "rates": [{"celsius": 25, "log10_per_second": {"r²SCAN+rVV10": -14.9, "CCSD(T) on a cluster": -18.9, "HSE06-D3(BJ)": -17.0, "rev-vdW-DF2": -13.9, "RPBE": -19.3, "ωB97M-V on a cluster": -17.4}, "spread_in_decades": 5.0}, {"celsius": 250, "log10_per_second": {"r²SCAN+rVV10": -7.9, "CCSD(T) on a cluster": -10.2, "HSE06-D3(BJ)": -9.1, "rev-vdW-DF2": -7.3, "RPBE": -10.4, "ωB97M-V on a cluster": -9.3}, "spread_in_decades": 2.9}, {"celsius": 600, "log10_per_second": {"r²SCAN+rVV10": -4.1, "CCSD(T) on a cluster": -5.4, "HSE06-D3(BJ)": -4.8, "rev-vdW-DF2": -3.7, "RPBE": -5.6, "ωB97M-V on a cluster": -4.9}, "spread_in_decades": 1.7}]}, {"of": "From the path's start over the saddle. The molecule can desorb instead, so this doesn't rank gases by how readily they react.", "rates": [{"celsius": 25, "log10_per_second": {"r²SCAN+rVV10": -8.5, "CCSD(T) on a cluster": -11.9, "HSE06-D3(BJ)": -10.3, "rev-vdW-DF2": -7.2, "RPBE": null, "ωB97M-V on a cluster": -10.6}, "spread_in_decades": 4.7}, {"celsius": 250, "log10_per_second": {"r²SCAN+rVV10": -0.6, "CCSD(T) on a cluster": null, "HSE06-D3(BJ)": null, "rev-vdW-DF2": null, "RPBE": null, "ωB97M-V on a cluster": null}}]}, {"of": "Backwards from the path's end over the saddle. The molecule can desorb instead, so this doesn't rank gases by how readily they react.", "rates": [{"celsius": 25, "log10_per_second": {"r²SCAN+rVV10": -18.5, "CCSD(T) on a cluster": -22.1, "HSE06-D3(BJ)": -17.7, "rev-vdW-DF2": -15.2, "RPBE": null, "ωB97M-V on a cluster": -21.1}, "spread_in_decades": 6.9}, {"celsius": 250, "log10_per_second": {"r²SCAN+rVV10": -5.7, "CCSD(T) on a cluster": -7.7, "HSE06-D3(BJ)": -5.2, "rev-vdW-DF2": -3.8, "RPBE": null, "ωB97M-V on a cluster": -7.2}, "spread_in_decades": 3.9}, {"celsius": 600, "log10_per_second": {"r²SCAN+rVV10": null, "CCSD(T) on a cluster": -0.1, "HSE06-D3(BJ)": 1.3, "rev-vdW-DF2": null, "RPBE": null, "ωB97M-V on a cluster": 0.2}}]}]}, "notes": ["A separate search over sites and conformers found no product of this equation alone that lies more than 0.05 eV below this path's."], "states": {"about": "All of these are r²SCAN+rVV10's, unless a key names another method. An atom's number is its place in the cell, and a bonded neighbour is any atom within about 1.3 times the sum of the covalent radii, which at a saddle can be a mere contact. Energies count from the surface before the step, with any arriving gas far away. An imaginary wavenumber is from DFT's curvature along a direction that the optimiser's model gave, so its size is roughly a lower limit. Stiff vibrations are the harmonic ones above 1300 cm⁻¹, of the atoms around the reacting bonds alone. A slab's gap and edges are those of the whole thin slab at its k-points, surface states and underside included, so they aren't the material's own. Those points omit Γ, so they can overstate even the slab's gap, and serve only to compare states. Where a molecule has no bound empty level, its LUMO is a state of its box. The dipole is the whole cell's, and is positive where its positive end is on top. Bader's charges are left out where their basins were doubtful, and on a slab with covalent bonds between like atoms, where their signs can mislead. Hirshfeld's are on another scale, and are usually several times smaller. ", "in_order": [{"state": "the surface before the step", "is": "a minimum", "lengths_Å": {"Si72–Ge46": 2.37}, "stiff_vibrations_per_cm": [2207, 2221], "bonded_neighbours_Å": {"Ge46": "Si72 2.37, Ge39 2.44, Ge40 2.44, Ge37 2.44", "Si72": "H73 1.48, H74 1.48, Cl75 2.06, Ge46 2.37"}, "hirshfeld_charges_e": {"Ge46": -0.01, "Si72": 0.24}, "gap_eV": {"r²SCAN+rVV10": 1.49, "HSE06-D3(BJ)": 1.82}, "band_edges_from_the_vacuum_eV": {"r²SCAN+rVV10": {"highest_filled": -4.82, "lowest_empty": -3.33}, "HSE06-D3(BJ)": {"highest_filled": -5.01, "lowest_empty": -3.19}}, "dipole_e_Å": -0.09}, {"state": "the arriving gas", "is": "a molecule of H₂O", "lengths_Å": {"O76–H77": 0.96}, "stiff_vibrations_per_cm": [1629, 3778, 3882], "bonded_neighbours_Å": {"O76": "H77 0.96, H78 0.96", "H77": "O76 0.96"}, "hirshfeld_charges_e": {"O76": -0.31, "H77": 0.15}, "homo_lumo_gap_eV": {"r²SCAN+rVV10": 7.19, "HSE06-D3(BJ)": 7.95}}, {"state": "the path's start", "is": "a minimum", "energy_eV": -0.19, "lengths_Å": {"Si72–O76": 3.76, "Ge46–H77": 5.45, "O76–H77": 0.96, "Si72–Ge46": 2.37}, "stiff_vibrations_per_cm": [1628, 2210, 2229, 3739, 3853], "bonded_neighbours_Å": {"Ge46": "Si72 2.37, Ge37 2.44, Ge39 2.44, Ge40 2.45", "Si72": "H74 1.48, H73 1.48, Cl75 2.08, Ge46 2.37", "O76": "H77 0.96, H78 0.96", "H77": "O76 0.96"}, "hirshfeld_charges_e": {"Ge46": -0.01, "Si72": 0.25, "O76": -0.29, "H77": 0.15}, "gap_eV": {"r²SCAN+rVV10": 1.49, "HSE06-D3(BJ)": 1.82}, "dipole_e_Å": -0.1}, {"state": "the saddle", "is": "a saddle", "energy_eV": 0.94, "lengths_Å": {"Si72–O76": 1.8, "Ge46–H77": 2.27, "O76–H77": 1.01, "Si72–Ge46": 2.99}, "angles_deg": {"H77–O76–Si72": 102, "Ge46–Si72–O76": 74, "O76–H77–Ge46": 133, "Si72–Ge46–H77": 48}, "stiff_vibrations_per_cm": [1502, 2278, 2326, 2911, 3099], "bonded_neighbours_Å": {"Ge46": "Ge40 2.45, Ge39 2.46, Ge37 2.49", "Si72": "H74 1.46, H73 1.46, O76 1.80, Cl75 2.08", "O76": "H78 1.00, H77 1.01, Si72 1.80", "H77": "O76 1.01"}, "hirshfeld_charges_e": {"Ge46": -0.08, "Si72": 0.37, "O76": -0.12, "H77": 0.12}, "gap_eV": {"r²SCAN+rVV10": 1.44, "HSE06-D3(BJ)": 1.78}, "dipole_e_Å": 0.11}, {"state": "the path's end", "is": "a minimum", "energy_eV": -0.78, "lengths_Å": {"Si72–O76": 1.63, "Ge46–H77": 1.54, "O76–H77": 3.1, "Si72–Ge46": 4.22}, "stiff_vibrations_per_cm": [2054, 2249, 2283, 3797], "bonded_neighbours_Å": {"Ge46": "H77 1.54, Ge40 2.43, Ge39 2.44, Ge37 2.44", "Si72": "H74 1.47, H73 1.48, O76 1.63, Cl75 2.05", "O76": "H78 0.96, Si72 1.63", "H77": "Ge46 1.54"}, "hirshfeld_charges_e": {"Ge46": 0.06, "Si72": 0.38, "O76": -0.29, "H77": -0.06}, "gap_eV": {"r²SCAN+rVV10": 1.49, "HSE06-D3(BJ)": 1.82}, "dipole_e_Å": -0.25}, {"state": "the surface after the step", "is": "a minimum", "lengths_Å": {"Ge46–H77": 1.54}, "stiff_vibrations_per_cm": [2037], "bonded_neighbours_Å": {"Ge46": "H77 1.54, Ge39 2.44, Ge40 2.44, Ge37 2.44", "H77": "Ge46 1.54"}, "hirshfeld_charges_e": {"Ge46": 0.05, "H77": -0.06}, "gap_eV": {"r²SCAN+rVV10": 1.49, "HSE06-D3(BJ)": 1.82}, "band_edges_from_the_vacuum_eV": {"r²SCAN+rVV10": {"highest_filled": -4.69, "lowest_empty": -3.2}, "HSE06-D3(BJ)": {"highest_filled": -4.87, "lowest_empty": -3.05}}, "dipole_e_Å": 0.0}, {"state": "the leaving gas", "is": "a molecule of SiH₃OCl", "lengths_Å": {"Si72–O76": 1.63}, "stiff_vibrations_per_cm": [2236, 2281, 3847], "bonded_neighbours_Å": {"Si72": "H73 1.47, H74 1.48, O76 1.63, Cl75 2.05", "O76": "H78 0.96, Si72 1.63"}, "hirshfeld_charges_e": {"Si72": 0.4, "O76": -0.3}, "homo_lumo_gap_eV": {"r²SCAN+rVV10": 7.28, "HSE06-D3(BJ)": 7.75}}]}, "structures": {"about": "Positions in Å of the reacting groups and the atoms that hold them, with the vacuum along +z. The minima and saddles are r²SCAN+rVV10's. The slab is periodic in its plane, so two bonded atoms may be printed a cell apart.", "the path's start": "Ge37 1.99 8.09 14.09; Ge39 4.00 4.61 14.08; Ge40 6.01 8.08 14.04; Ge46 4.01 6.93 14.86; Si72 4.20 7.00 17.22; H73 5.50 6.43 17.64; H74 4.06 8.38 17.76; Cl75 2.74 5.84 18.12; O76 1.01 8.74 18.18; H77 0.05 8.75 18.13; H78 1.23 7.81 18.34", "the saddle": "Ge37 2.11 8.04 14.03; Ge39 4.00 4.69 14.09; Ge40 5.96 8.06 14.08; Ge46 4.06 6.93 15.12; Si72 3.45 6.19 17.96; H73 3.47 4.92 17.24; H74 4.67 6.90 18.35; Cl75 2.48 5.68 19.73; O76 2.22 7.43 17.51; H77 2.60 7.78 16.64; H78 1.29 7.13 17.29", "the path's end": "Ge37 2.01 8.08 14.08; Ge39 4.00 4.62 14.08; Ge40 6.01 8.09 14.04; Ge46 4.03 6.93 14.84; Si72 1.89 6.33 18.42; H73 2.12 5.63 17.15; H74 2.95 6.07 19.41; Cl75 0.12 5.56 19.14; O76 1.82 7.95 18.24; H77 4.10 6.97 16.38; H78 1.19 8.30 17.60"}, "run_times": ["relaxations with the learned potential PET-MAD and D3(BJ) (75 atoms): 56 s on 8 vCPUs (AMD EPYC).", "search for the step's paths with the learned potential PET-MAD and D3(BJ) (78 atoms): 2,788 s on 16 vCPUs (Intel Xeon).", "starts for a second search with the learned potential PET-MAD and D3(BJ) (78 atoms): 257 s on 8 vCPUs (AMD EPYC).", "searches for saddles and their ends with a learned potential, and not DFT (78 atoms): 138 s on one shared H100.", "single points on a second search's paths with the learned potential PET-MAD and D3(BJ) (78 atoms): 93 s on 4 vCPUs (AMD EPYC).", "search for the lowest product with the learned potential PET-MAD and D3(BJ) (78 atoms): 79 s on 16 vCPUs (AMD EPYC).", "first guesses at the step's saddles with the learned potential PET-MAD and D3(BJ) (78 atoms): 211 s on 16 vCPUs (AMD EPYC).", "relaxations with a learned potential, and not DFT (72 atoms): 13 s on one shared H100.", "checks of the proposed structures with the learned potential PET-MAD and D3(BJ) (78 atoms): 32 s on 8 vCPUs (AMD EPYC).", "single points of a molecule or a capped cluster in HSE06-D3(BJ), ωB97M-V, r²SCAN+rVV10, in a triple-zeta basis, in PySCF, 7 runs (3 to 20 atoms): 12 to 227 s each on 8 vCPUs (AMD EPYC, Intel Xeon).", "CCSD(T) of a molecule or a capped cluster in a triple-zeta basis, with MP2 in a quadruple-zeta one, in PySCF, 5 runs (14 to 20 atoms): 339 to 2,579 s each on 16 vCPUs (AMD EPYC, Intel Xeon).", "CCSD(T) of a molecule or a capped cluster in a triple-zeta basis, with MP2 in a quadruple-zeta one, in PySCF, 2 runs (3 to 6 atoms): 6 to 22 s each on 8 vCPUs (AMD EPYC)."]}